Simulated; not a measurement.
{"formula": "MnSiF6", "space_group": "P2_1/c", "property": "magnetocrystalline anisotropy and orbital moments", "method": {"name": "r²SCAN with spin–orbit coupling, in the projected form, by second variation, without the spins' canting", "program": "dft", "known_error": "On insulators with first-row d³ or high-spin d⁵ ions in our tests, it missed the measured anisotropy by up to 0.35 meV per magnetic atom. On eight of those in the DFT code, second variation missed by up to 0.13 meV, which was half of that crystal's measured value, and gave the wrong sign for one with a tiny anisotropy. r²SCAN has no unique form for spins that can tilt. On 60 random magnets with small cells, in the DFT code but with older PAW data and coarser k-meshes, the spin–orbit part in its multicollinear form, which we trust less, differed from the projected form's by a median of 21%, and had the other sign for 6."}, "notes": ["These values belong to the calculated collinear order, which may well not be the real one, and another order would have others.", "Spin–orbit coupling is added to the collinear state by second variation. In r²SCAN the spin moments within atomic spheres are Mn ±4.29 μB. This calculation leaves out the U, so its moments and gap differ from the ground state's. Without spin–orbit coupling, and on a rough k-mesh, the gap is about 4.7 eV.", "The anisotropy is for 0 K, and includes the dipolar energy.", "The remaining notes are on the crystal's structure and ground state.", "In our tests on five chlorides and bromides, the gap in r²SCAN with a U was up to 1.5 eV too narrow. We have tested no fluoride, whose gap may be several eV too narrow.", "r²SCAN+U can choose the wrong magnetic order, or give one to a crystal that really has none."], "caution": "The crystal's structure or ground state is in some doubt; see the notes after the results.", "structure": {"cell": {"a": 5.069, "b": 5.28, "c": 8.896, "beta": 124.5}, "sites": [["Mn", "2a", 0, 0, 0], ["Si", "2d", 0.5, 0, 0.5], ["F", "4e", 0.1777, 0.172, 0.4492], ["F", "4e", 0.2851, 0.7306, 0.4506], ["F", "4e", 0.3819, 0.0206, 0.2802]], "relaxed_in": "r²SCAN+U (U = 1.7 eV on Mn)", "starting_structure": "a calculated one from the Alexandria database"}, "values": {"anisotropy_constant_MJ_per_m3": 0.0099, "anisotropy_energy_meV_per_magnetic_atom": 0.0061, "easy_axis": "a", "hard_axis": "[101]", "direction_is_clear_of_the_known_error": false}, "ground_state": {"method": "r²SCAN+U", "program": "dft", "energy_above_hull_meV_per_atom": 0, "magnetic_order": "antiferromagnetic", "kind_of_order_is_decided_in_this_method": false}, "notes_on_the_results": {"notes": ["In the calculated order, spins are parallel out to 5.07 Å, and opposed in all of the Mn–Mn pairs at 5.17 Å and in all at 5.19 Å. The real crystal's pattern can be another.", "The easiest direction comes out as a. Spins along b cost 0.0061 meV per magnetic atom more, and along [101], the hardest, 0.0489. The barrier between the first two is K = 0.0099 MJ/m³. K is less than semilocal functionals usually miss by in an insulator, so which direction is easier isn't settled.", "In meV per magnetic atom, the energy along b less that along a is made of +0.0012 from spin–orbit coupling in second variation and +0.0049 from the dipolar fields between the atoms (without a sample's shape). Half the change in each element's spin–orbit energy is Mn +0.0002, Si +0.0001, F +0.0009. That splits what two elements cause together equally between them, and would add up to the first part if second order were exact.", "Orbital moments projected on orthogonalised (Löwdin) atomic orbitals are all under 0.002 μB.", "The dipolar part is summed over the spin density of the run without spin–orbit coupling. It leaves out each atom's field on itself, taking an atom to be all the points that lie nearest to it. With touching spheres as the atoms, it would be +0.0052 meV per magnetic atom, in place of +0.0049.", "In its projected form, r²SCAN sees the spin density only along the direction that is being tested, so a tilt of the spins away from that direction has no exchange field. Symmetry lets the spins cant when they lie along some of these directions. The projected form leaves out the energy of that canting, which can exceed the whole anisotropy, and reverse its sign. Second variation in the multicollinear form, which includes canting but can also give an ion a false anisotropy, above all one of spin ½, would make the whole energy along b less that along a +0.0062 meV per magnetic atom, in place of +0.0061.", "The finest k-mesh has 480 points, with a smearing of 0.05 eV. The directions are compared by their free energies at that smearing. The PAW data and the cutoff, of 627 eV, are the defaults of the DFT code.", "The remaining notes are on the crystal's structure and ground state.", "The magnetic order is undecided, since the lowest states are too close to rank with confidence.", "The gap depends on the order: in r²SCAN+U and on the same k-points, another state, with a net moment of 5.0 μB per formula unit, has a gap that is 0.33 eV narrower."]}, "run_times": {"this_property": ["r²SCAN single point (16 atoms, 60 k-points, spin-polarised): 52 s on 4 vCPUs (Intel Xeon).", "NumPy and SciPy, dipolar sum over the spin density: 18 s on 4 vCPUs (Intel Xeon).", "r²SCAN single point with force-theorem magnetic anisotropy, continued from the converged state, 2 runs (16 atoms, 60 k-points, 480-point k-mesh for the non-self-consistent bands, spin-polarised): 6.7 to 8.1 min each on 4 vCPUs (Intel Xeon).", "Together these used 64 vCPU-minutes."]}}